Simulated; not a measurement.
{"series": "one dangling bond's passivants (at H155, a dangling bond on Ga, backed by three N) in a stack of SiO₂ on the polar faces of Al₀.₂₅Ga₀.₇₅N, by the passivant", "what_changes": "the passivant", "about": "These values are gathered from the members' own records, and the series may have further members that aren't given here. A pair of members is compared in the methods that have both. The methods disagree on it if two put it in opposite orders, each by more than any stated margin, and it's otherwise too close to tell if one is within that margin. Signs are counted likewise. A percentage is null where the mean size is within the margin. Agreement between methods doesn't show that they're right.", "quantities": [{"quantity": "the binding energy against the free atoms or radicals, in eV, with the Fermi level at mid-gap in Al₀.₂₅Ga₀.₇₅N", "methods_and_checks": ["Plane-wave PAW DFT, with waves that fade out about a cutoff of 510 eV and end at 561, the one k-point (¼, ¼, ¼) and 0.01 eV of Gaussian smearing. The meta-GGA r²SCAN and the screened hybrid HSE06 each relaxed all the atoms, at a fixed lattice. The learned potential PET-MAD proposed the forms. Each defect is in its lowest held charge, and a group such as OH is whole unless a note says otherwise. A layer's band edges are calculated apart, in the same functional on a k-mesh, and lined up by the potential at its inner atoms. They are the bulk material's, and lack a thin layer's confinement, though a monolayer's are those of the lone sheet. A crystal's have r²SCAN's shift from spin–orbit coupling, which nothing else has, and a glass's lie in the tails of its bands. Against 10 measured activation energies of H₂'s reaction with dangling bonds and of the H's loss, with zero-point terms, HSE06 was 0.35 eV off on average (16% of their size). That missed our marks, but beat predicting no change between like cases. The others' mean misses were: HISS 0.36 eV (17%), r²SCAN 0.39 eV (18%). At the Si and Ge of a channel, its barriers counted from H₂ in the gas were on average 0.33 eV too low (21%), and its energies to free an H atom 0.48 eV too high (18%). Some of the measured barriers count from H₂ dissolved in the oxide, which could move that first error by 0.1 eV (6%) either way. Those are all in Si, SiGe, SiC or SiO₂, and no other material's, passivant's or step's energy was checked. r²SCAN's anharmonic X–H stretches were on average 2.6% from 12 measured ones, some of them on free surfaces. That failed our check, as it did no better between like cases than predicting no change. Against 10 measured levels of dangling bonds at Si and SiC under SiO₂, HSE06 was 0.58 eV off on average (28% of the gap). That failed our check, as it did no better between like cases than predicting no change. On Si its +1/0 levels were on average 0.31 eV too low (28%), and its 0/−1 levels 0.13 eV too high (12%). On SiC those of a C adatom over a second-layer C, which may not be the measured centre, were 2.01 eV too high (62%). On the hollow site, which was tried afterwards, its +1/0 level was 0.43 eV too low (13%), and its 0/−1 level 0.92 eV too high (28%). Against 46 measured levels of main-group defects in bulk crystals, placed in the middle of such stacks' channels, HSE06 gave a value for 43, and was 0.13 eV off on average (7% of the gap). That missed our marks, but beat predicting no change between like cases. Against 24 measured levels of transition metals placed likewise, HSE06 was 0.18 eV off on average (13% of the gap). That passed our check. Against 9 measured levels in insulators, which are less surely assigned, HSE06 gave a value for 7, and was 0.54 eV off on average (8% of the insulator's calculated gap), mostly too low. That missed our marks, but beat predicting no change between like cases. Against 36 measured valence offsets at insulators, HSE06 was 0.73 eV off on average (36% of their size), mostly too low. That missed our marks, but beat predicting no change between like cases. HSE06's isotropic hyperfine couplings were a median of 22% from 9 measured ones. That missed our marks, but beat predicting no change between like cases. For SiO₂ on the polar faces of Al₀.₂₅Ga₀.₇₅N, the HSE06 barrier for holes from Al₀.₂₅Ga₀.₇₅N into amorphous SiO₂, at its (0001) face, is 2.27 eV (70%) under one laboratory's measurement."], "members": [{"member": "Cl", "note": "At mid-gap HSE06 has the charge +1 when bare, and 0 with the passivant. The stack was built round an H atom at this site, so a larger passivant may have less room than one that was there as the insulator grew. In HSE06 the passivant isn't only a cap, as it also bonds to other atoms: in charge 0, Al141 and Ga142. Such a charge's energies aren't those of one bond.", "HSE06": 3.13, "HISS": 3.26, "r²SCAN": 3.57}, {"member": "F", "note": "At mid-gap HSE06 has the charge +1 when bare, and 0 with the passivant. The stack was built round an H atom at this site, so a larger passivant may have less room than one that was there as the insulator grew. In HSE06's charge 0 the passivant has left the defect's own atoms, and bonds to Al141. In HSE06's charge −1 the passivant has left the defect's own atoms, and bonds to Al141. In HSE06's charge −2 the passivant has left the defect's own atoms, and bonds to Al141. With the passivant: In HSE06's charge 0, −1 and −2 every held start rebonded, so that the defect left the site at which it was made, or spread into the glass.", "HSE06": 4.95, "HISS": 5.07, "r²SCAN": 5.41}, {"member": "H", "note": "At mid-gap HSE06 has the charge +1 when bare, and +2 with the passivant. In HSE06's charge +2 the passivant has left the defect's own atoms, and bonds to N135. With the passivant: In HSE06's charge +2 every held start rebonded, so that the defect left the site at which it was made, or spread into the glass. A level to a charge that stayed includes that rearrangement, which needn't be undone when the carrier returns. With the passivant: In r²SCAN charge +1 lies 0.73 eV lower, by its relaxation alone, once the defect has moved to a site nearby, which isn't counted here. With the passivant: In HSE06's charge +2 one of the stack's own H atoms has left its bond (Ga149–H155), which makes another defect. Its energy and levels include that reaction.", "HSE06": 2.28, "HISS": 2.29, "r²SCAN": 2.35}, {"member": "OH", "note": "At mid-gap HSE06 has the charge +1 when bare, and 0 with the passivant. The stack was built round an H atom at this site, so a larger passivant may have less room than one that was there as the insulator grew. In HSE06 the passivant isn't only a cap, as it also bonds to other atoms: in charge 0, Al141. Such a charge's energies aren't those of one bond.", "HSE06": 3.96, "HISS": 4.07, "r²SCAN": 4.4}], "agreement": {"margin": 0.05, "all methods": {"on_each_member's_sign": {"agree": 4, "disagree": 0}, "on_each_pair's_order": {"agree": 6, "disagree": 0}}, "HISS against HSE06": {"on_each_member's_sign": {"agree": 4, "disagree": 0}, "on_each_pair's_order": {"agree": 6, "disagree": 0}, "mean_difference": 0.0925, "mean_absolute_difference_as_percent_of_the_mean_size": 2.6, "mean_absolute_difference_in_changes_between_members_as_percent_of_their_mean_size": 4.2}, "r²SCAN against HSE06": {"on_each_member's_sign": {"agree": 4, "disagree": 0}, "on_each_pair's_order": {"agree": 6, "disagree": 0}, "mean_difference": 0.353, "mean_absolute_difference_as_percent_of_the_mean_size": 9.8, "mean_absolute_difference_in_changes_between_members_as_percent_of_their_mean_size": 13.2}}}, {"quantity": "the energy that passivation takes up, in eV, with atoms exchanged with their elements and the Fermi level at mid-gap in Al₀.₂₅Ga₀.₇₅N", "methods_and_checks": ["Plane-wave PAW DFT, with waves that fade out about a cutoff of 510 eV and end at 561, the one k-point (¼, ¼, ¼) and 0.01 eV of Gaussian smearing. The meta-GGA r²SCAN and the screened hybrid HSE06 each relaxed all the atoms, at a fixed lattice. The learned potential PET-MAD proposed the forms. Each defect is in its lowest held charge, and a group such as OH is whole unless a note says otherwise. A layer's band edges are calculated apart, in the same functional on a k-mesh, and lined up by the potential at its inner atoms. They are the bulk material's, and lack a thin layer's confinement, though a monolayer's are those of the lone sheet. A crystal's have r²SCAN's shift from spin–orbit coupling, which nothing else has, and a glass's lie in the tails of its bands. Against 10 measured activation energies of H₂'s reaction with dangling bonds and of the H's loss, with zero-point terms, HSE06 was 0.35 eV off on average (16% of their size). That missed our marks, but beat predicting no change between like cases. The others' mean misses were: HISS 0.36 eV (17%), r²SCAN 0.39 eV (18%). At the Si and Ge of a channel, its barriers counted from H₂ in the gas were on average 0.33 eV too low (21%), and its energies to free an H atom 0.48 eV too high (18%). Some of the measured barriers count from H₂ dissolved in the oxide, which could move that first error by 0.1 eV (6%) either way. Those are all in Si, SiGe, SiC or SiO₂, and no other material's, passivant's or step's energy was checked. r²SCAN's anharmonic X–H stretches were on average 2.6% from 12 measured ones, some of them on free surfaces. That failed our check, as it did no better between like cases than predicting no change. Against 10 measured levels of dangling bonds at Si and SiC under SiO₂, HSE06 was 0.58 eV off on average (28% of the gap). That failed our check, as it did no better between like cases than predicting no change. On Si its +1/0 levels were on average 0.31 eV too low (28%), and its 0/−1 levels 0.13 eV too high (12%). On SiC those of a C adatom over a second-layer C, which may not be the measured centre, were 2.01 eV too high (62%). On the hollow site, which was tried afterwards, its +1/0 level was 0.43 eV too low (13%), and its 0/−1 level 0.92 eV too high (28%). Against 46 measured levels of main-group defects in bulk crystals, placed in the middle of such stacks' channels, HSE06 gave a value for 43, and was 0.13 eV off on average (7% of the gap). That missed our marks, but beat predicting no change between like cases. Against 24 measured levels of transition metals placed likewise, HSE06 was 0.18 eV off on average (13% of the gap). That passed our check. Against 9 measured levels in insulators, which are less surely assigned, HSE06 gave a value for 7, and was 0.54 eV off on average (8% of the insulator's calculated gap), mostly too low. That missed our marks, but beat predicting no change between like cases. Against 36 measured valence offsets at insulators, HSE06 was 0.73 eV off on average (36% of their size), mostly too low. That missed our marks, but beat predicting no change between like cases. HSE06's isotropic hyperfine couplings were a median of 22% from 9 measured ones. That missed our marks, but beat predicting no change between like cases. For SiO₂ on the polar faces of Al₀.₂₅Ga₀.₇₅N, the HSE06 barrier for holes from Al₀.₂₅Ga₀.₇₅N into amorphous SiO₂, at its (0001) face, is 2.27 eV (70%) under one laboratory's measurement."], "members": [{"member": "Cl", "note": "At mid-gap HSE06 has the charge +1 when bare, and 0 with the passivant. The stack was built round an H atom at this site, so a larger passivant may have less room than one that was there as the insulator grew. In HSE06 the passivant isn't only a cap, as it also bonds to other atoms: in charge 0, Al141 and Ga142. Such a charge's energies aren't those of one bond.", "HSE06": -1.83, "HISS": -2.05, "r²SCAN": -2.28}, {"member": "F", "note": "At mid-gap HSE06 has the charge +1 when bare, and 0 with the passivant. The stack was built round an H atom at this site, so a larger passivant may have less room than one that was there as the insulator grew. In HSE06's charge 0 the passivant has left the defect's own atoms, and bonds to Al141. In HSE06's charge −1 the passivant has left the defect's own atoms, and bonds to Al141. In HSE06's charge −2 the passivant has left the defect's own atoms, and bonds to Al141. With the passivant: In HSE06's charge 0, −1 and −2 every held start rebonded, so that the defect left the site at which it was made, or spread into the glass.", "HSE06": -4.17, "HISS": -4.42, "r²SCAN": -4.56}, {"member": "Ge in place of the Ga", "note": "At mid-gap HSE06 has the charge +1 when bare, and 0 with the passivant. With the passivant: In r²SCAN charge +2 lies 0.83 eV lower, by its relaxation alone, once the defect has moved to a site nearby, which isn't counted here. ", "HSE06": 1.43, "HISS": 1.55, "r²SCAN": 1.17}, {"member": "H", "note": "At mid-gap HSE06 has the charge +1 when bare, and +2 with the passivant. In HSE06's charge +2 the passivant has left the defect's own atoms, and bonds to N135. With the passivant: In HSE06's charge +2 every held start rebonded, so that the defect left the site at which it was made, or spread into the glass. A level to a charge that stayed includes that rearrangement, which needn't be undone when the carrier returns. With the passivant: In r²SCAN charge +1 lies 0.73 eV lower, by its relaxation alone, once the defect has moved to a site nearby, which isn't counted here. With the passivant: In HSE06's charge +2 one of the stack's own H atoms has left its bond (Ga149–H155), which makes another defect. Its energy and levels include that reaction.", "HSE06": -0.02, "HISS": -0.03, "r²SCAN": -0.02}, {"member": "OH", "note": "At mid-gap HSE06 has the charge +1 when bare, and 0 with the passivant. The stack was built round an H atom at this site, so a larger passivant may have less room than one that was there as the insulator grew. In HSE06 the passivant isn't only a cap, as it also bonds to other atoms: in charge 0, Al141. Such a charge's energies aren't those of one bond.", "HSE06": -3.57, "HISS": -3.84, "r²SCAN": -3.95}, {"member": "Si in place of the Ga", "note": "At mid-gap HSE06 has the charge +1 when bare, and +2 with the passivant. With the passivant: In r²SCAN charge +2 lies 0.61 eV lower, by its relaxation alone, once the defect has moved to a site nearby, which isn't counted here. ", "HSE06": 0.2, "HISS": 0.22, "r²SCAN": 0.24}], "agreement": {"margin": 0.05, "all methods": {"on_each_member's_sign": {"agree": 5, "disagree": 0, "too_close_to_tell": 1}, "on_each_pair's_order": {"agree": 15, "disagree": 0}}, "HISS against HSE06": {"on_each_member's_sign": {"agree": 5, "disagree": 0, "too_close_to_tell": 1}, "on_each_pair's_order": {"agree": 15, "disagree": 0}, "mean_difference": -0.102, "mean_absolute_difference_as_percent_of_the_mean_size": 7.9, "mean_absolute_difference_in_changes_between_members_as_percent_of_their_mean_size": 7.2}, "r²SCAN against HSE06": {"on_each_member's_sign": {"agree": 5, "disagree": 0, "too_close_to_tell": 1}, "on_each_pair's_order": {"agree": 15, "disagree": 0}, "mean_difference": -0.24, "mean_absolute_difference_as_percent_of_the_mean_size": 13.5, "mean_absolute_difference_in_changes_between_members_as_percent_of_their_mean_size": 9.1}}}, {"quantity": "the level +2/+1 with the passivant, in eV over the valence edge of Al₀.₂₅Ga₀.₇₅N", "methods_and_checks": ["Plane-wave PAW DFT, with waves that fade out about a cutoff of 510 eV and end at 561, the one k-point (¼, ¼, ¼) and 0.01 eV of Gaussian smearing. The meta-GGA r²SCAN and the screened hybrid HSE06 each relaxed all the atoms, at a fixed lattice. The learned potential PET-MAD proposed the forms. Each defect is in its lowest held charge, and a group such as OH is whole unless a note says otherwise. A layer's band edges are calculated apart, in the same functional on a k-mesh, and lined up by the potential at its inner atoms. They are the bulk material's, and lack a thin layer's confinement, though a monolayer's are those of the lone sheet. A crystal's have r²SCAN's shift from spin–orbit coupling, which nothing else has, and a glass's lie in the tails of its bands. Against 10 measured activation energies of H₂'s reaction with dangling bonds and of the H's loss, with zero-point terms, HSE06 was 0.35 eV off on average (16% of their size). That missed our marks, but beat predicting no change between like cases. The others' mean misses were: HISS 0.36 eV (17%), r²SCAN 0.39 eV (18%). At the Si and Ge of a channel, its barriers counted from H₂ in the gas were on average 0.33 eV too low (21%), and its energies to free an H atom 0.48 eV too high (18%). Some of the measured barriers count from H₂ dissolved in the oxide, which could move that first error by 0.1 eV (6%) either way. Those are all in Si, SiGe, SiC or SiO₂, and no other material's, passivant's or step's energy was checked. r²SCAN's anharmonic X–H stretches were on average 2.6% from 12 measured ones, some of them on free surfaces. That failed our check, as it did no better between like cases than predicting no change. Against 10 measured levels of dangling bonds at Si and SiC under SiO₂, HSE06 was 0.58 eV off on average (28% of the gap). That failed our check, as it did no better between like cases than predicting no change. On Si its +1/0 levels were on average 0.31 eV too low (28%), and its 0/−1 levels 0.13 eV too high (12%). On SiC those of a C adatom over a second-layer C, which may not be the measured centre, were 2.01 eV too high (62%). On the hollow site, which was tried afterwards, its +1/0 level was 0.43 eV too low (13%), and its 0/−1 level 0.92 eV too high (28%). Against 46 measured levels of main-group defects in bulk crystals, placed in the middle of such stacks' channels, HSE06 gave a value for 43, and was 0.13 eV off on average (7% of the gap). That missed our marks, but beat predicting no change between like cases. Against 24 measured levels of transition metals placed likewise, HSE06 was 0.18 eV off on average (13% of the gap). That passed our check. Against 9 measured levels in insulators, which are less surely assigned, HSE06 gave a value for 7, and was 0.54 eV off on average (8% of the insulator's calculated gap), mostly too low. That missed our marks, but beat predicting no change between like cases. Against 36 measured valence offsets at insulators, HSE06 was 0.73 eV off on average (36% of their size), mostly too low. That missed our marks, but beat predicting no change between like cases. HSE06's isotropic hyperfine couplings were a median of 22% from 9 measured ones. That missed our marks, but beat predicting no change between like cases. For SiO₂ on the polar faces of Al₀.₂₅Ga₀.₇₅N, the HSE06 barrier for holes from Al₀.₂₅Ga₀.₇₅N into amorphous SiO₂, at its (0001) face, is 2.27 eV (70%) under one laboratory's measurement."], "members": [{"member": "Ge in place of the Ga", "note": "With the passivant: In r²SCAN charge +2 lies 0.83 eV lower, by its relaxation alone, once the defect has moved to a site nearby, which isn't counted here. ", "HSE06": 1.66, "HISS": 2.03, "TASK": 0.87, "r²SCAN": 0.97}, {"member": "H", "note": "In HSE06 these two charges are never the lowest together. In HSE06's charge +2 the passivant has left the defect's own atoms, and bonds to N135. With the passivant: In HSE06's charge +2 every held start rebonded, so that the defect left the site at which it was made, or spread into the glass. A level to a charge that stayed includes that rearrangement, which needn't be undone when the carrier returns. With the passivant: In r²SCAN charge +1 lies 0.73 eV lower, by its relaxation alone, once the defect has moved to a site nearby, which isn't counted here. With the passivant: In HSE06's charge +2 one of the stack's own H atoms has left its bond (Ga149–H155), which makes another defect. Its energy and levels include that reaction.", "HSE06": 3.11, "HISS": 3.47, "TASK": 2.75, "r²SCAN": 2.42}, {"member": "Si in place of the Ga", "note": "With the passivant: In r²SCAN charge +2 lies 0.61 eV lower, by its relaxation alone, once the defect has moved to a site nearby, which isn't counted here. ", "HSE06": 2.03, "HISS": 2.44, "TASK": 1.58, "r²SCAN": 1.36}], "agreement": {"margin": 0.05, "HISS against HSE06": {"on_each_member's_sign": {"agree": 3, "disagree": 0}, "on_each_pair's_order": {"agree": 3, "disagree": 0}, "mean_difference": 0.38, "mean_absolute_difference_as_percent_of_the_mean_size": 16.8, "mean_absolute_difference_in_changes_between_members_as_percent_of_their_mean_size": 3.4}, "TASK against HSE06": {"on_each_member's_sign": {"agree": 3, "disagree": 0}, "on_each_pair's_order": {"agree": 3, "disagree": 0}, "mean_difference": -0.533, "mean_absolute_difference_as_percent_of_the_mean_size": 23.5, "mean_absolute_difference_in_changes_between_members_as_percent_of_their_mean_size": 29.7}, "r²SCAN against HSE06": {"on_each_member's_sign": {"agree": 3, "disagree": 0}, "on_each_pair's_order": {"agree": 3, "disagree": 0}, "mean_difference": -0.683, "mean_absolute_difference_as_percent_of_the_mean_size": 30.1, "mean_absolute_difference_in_changes_between_members_as_percent_of_their_mean_size": 1.4}}}, {"quantity": "the level +1/0 with the passivant, in eV over the valence edge of Al₀.₂₅Ga₀.₇₅N", "methods_and_checks": ["Plane-wave PAW DFT, with waves that fade out about a cutoff of 510 eV and end at 561, the one k-point (¼, ¼, ¼) and 0.01 eV of Gaussian smearing. The meta-GGA r²SCAN and the screened hybrid HSE06 each relaxed all the atoms, at a fixed lattice. The learned potential PET-MAD proposed the forms. Each defect is in its lowest held charge, and a group such as OH is whole unless a note says otherwise. A layer's band edges are calculated apart, in the same functional on a k-mesh, and lined up by the potential at its inner atoms. They are the bulk material's, and lack a thin layer's confinement, though a monolayer's are those of the lone sheet. A crystal's have r²SCAN's shift from spin–orbit coupling, which nothing else has, and a glass's lie in the tails of its bands. Against 10 measured activation energies of H₂'s reaction with dangling bonds and of the H's loss, with zero-point terms, HSE06 was 0.35 eV off on average (16% of their size). That missed our marks, but beat predicting no change between like cases. The others' mean misses were: HISS 0.36 eV (17%), r²SCAN 0.39 eV (18%). At the Si and Ge of a channel, its barriers counted from H₂ in the gas were on average 0.33 eV too low (21%), and its energies to free an H atom 0.48 eV too high (18%). Some of the measured barriers count from H₂ dissolved in the oxide, which could move that first error by 0.1 eV (6%) either way. Those are all in Si, SiGe, SiC or SiO₂, and no other material's, passivant's or step's energy was checked. r²SCAN's anharmonic X–H stretches were on average 2.6% from 12 measured ones, some of them on free surfaces. That failed our check, as it did no better between like cases than predicting no change. Against 10 measured levels of dangling bonds at Si and SiC under SiO₂, HSE06 was 0.58 eV off on average (28% of the gap). That failed our check, as it did no better between like cases than predicting no change. On Si its +1/0 levels were on average 0.31 eV too low (28%), and its 0/−1 levels 0.13 eV too high (12%). On SiC those of a C adatom over a second-layer C, which may not be the measured centre, were 2.01 eV too high (62%). On the hollow site, which was tried afterwards, its +1/0 level was 0.43 eV too low (13%), and its 0/−1 level 0.92 eV too high (28%). Against 46 measured levels of main-group defects in bulk crystals, placed in the middle of such stacks' channels, HSE06 gave a value for 43, and was 0.13 eV off on average (7% of the gap). That missed our marks, but beat predicting no change between like cases. Against 24 measured levels of transition metals placed likewise, HSE06 was 0.18 eV off on average (13% of the gap). That passed our check. Against 9 measured levels in insulators, which are less surely assigned, HSE06 gave a value for 7, and was 0.54 eV off on average (8% of the insulator's calculated gap), mostly too low. That missed our marks, but beat predicting no change between like cases. Against 36 measured valence offsets at insulators, HSE06 was 0.73 eV off on average (36% of their size), mostly too low. That missed our marks, but beat predicting no change between like cases. HSE06's isotropic hyperfine couplings were a median of 22% from 9 measured ones. That missed our marks, but beat predicting no change between like cases. For SiO₂ on the polar faces of Al₀.₂₅Ga₀.₇₅N, the HSE06 barrier for holes from Al₀.₂₅Ga₀.₇₅N into amorphous SiO₂, at its (0001) face, is 2.27 eV (70%) under one laboratory's measurement."], "members": [{"member": "Ge in place of the Ga", "note": "With the passivant: In r²SCAN charge +2 lies 0.83 eV lower, by its relaxation alone, once the defect has moved to a site nearby, which isn't counted here. ", "HSE06": 1.85, "HISS": 2.34, "TASK": 1.37, "r²SCAN": 1.27}, {"member": "H", "note": "In HSE06 these two charges are never the lowest together. In HSE06's charge +2 the passivant has left the defect's own atoms, and bonds to N135. With the passivant: In HSE06's charge +2 every held start rebonded, so that the defect left the site at which it was made, or spread into the glass. A level to a charge that stayed includes that rearrangement, which needn't be undone when the carrier returns. With the passivant: In r²SCAN charge +1 lies 0.73 eV lower, by its relaxation alone, once the defect has moved to a site nearby, which isn't counted here. With the passivant: In HSE06's charge +2 one of the stack's own H atoms has left its bond (Ga149–H155), which makes another defect. Its energy and levels include that reaction.", "HSE06": 0.88, "HISS": 1.3, "TASK": -0.1, "r²SCAN": 0.27}, {"member": "Si in place of the Ga", "note": "With the passivant: In r²SCAN charge +2 lies 0.61 eV lower, by its relaxation alone, once the defect has moved to a site nearby, which isn't counted here. ", "HSE06": 2.88, "HISS": 3.49, "TASK": 2.67, "r²SCAN": 2.34}], "agreement": {"margin": 0.05, "HISS against HSE06": {"on_each_member's_sign": {"agree": 3, "disagree": 0}, "on_each_pair's_order": {"agree": 3, "disagree": 0}, "mean_difference": 0.507, "mean_absolute_difference_as_percent_of_the_mean_size": 27.1, "mean_absolute_difference_in_changes_between_members_as_percent_of_their_mean_size": 9.5}, "TASK against HSE06": {"on_each_member's_sign": {"agree": 2, "disagree": 1}, "on_each_pair's_order": {"agree": 3, "disagree": 0}, "mean_difference": -0.557, "mean_absolute_difference_as_percent_of_the_mean_size": 29.8, "mean_absolute_difference_in_changes_between_members_as_percent_of_their_mean_size": 38.5}, "r²SCAN against HSE06": {"on_each_member's_sign": {"agree": 3, "disagree": 0}, "on_each_pair's_order": {"agree": 3, "disagree": 0}, "mean_difference": -0.577, "mean_absolute_difference_as_percent_of_the_mean_size": 30.8, "mean_absolute_difference_in_changes_between_members_as_percent_of_their_mean_size": 3.5}}}]}